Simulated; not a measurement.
{"formula": "CsSi3O6(OH)", "space_group": "P2_12_12_1", "property": "band gap", "method": {"name": "HSE06, without phonons or spin–orbit coupling, but for the values that name the coupling", "program": "dft"}, "notes": ["Coordinates of k are in the reciprocal axes of the conventional cell."], "structure": {"cell": {"a": 4.92, "b": 10.367, "c": 14.135}, "sites": [["Cs", "4a", 0.0335, 0.0838, 0.2477], ["H", "4a", 0.0287, 0.6978, 0.7886], ["Si", "4a", 0.0197, 0.9165, 0.5089], ["Si", "4a", 0.0248, 0.6482, 0.6079], ["Si", "4a", 0.1099, 0.2045, 0.556], ["O", "4a", 0.0235, 0.2629, 0.6565], ["O", "4a", 0.0554, 0.8038, 0.5869], ["O", "4a", 0.0828, 0.7497, 0.0311], ["O", "4a", 0.101, 0.6156, 0.7129], ["O", "4a", 0.1065, 0.0476, 0.562], ["O", "4a", 0.2088, 0.5739, 0.5274], ["O", "4a", 0.2092, 0.8901, 0.4173]], "relaxed_in": "r²SCAN", "starting_structure": "a measured one from the Crystallography Open Database"}, "values": {"band_gap_eV": 6.64, "gap_type": "indirect", "valence_top_at": "zone-boundary point k = (0.5, 0, 0.5)", "conduction_bottom_at": "Γ", "least_direct_gap_eV": 6.67, "least_direct_gap_at": "Γ", "band_gap_with_spin_orbit_eV": 6.64}, "ground_state": {"method": "r²SCAN", "program": "dft", "energy_above_hull_meV_per_atom": 0, "band_gap_eV": 5.56, "magnetic_order": "none"}, "notes_on_the_results": {"notes": ["Spin–orbit coupling doesn't change the gap in r²SCAN on this structure, and so is taken not to change HSE06's."], "on_the_method": {"known_error": "In our tests on 19 crystals other than halides to which it gave over 6 eV, HSE06 missed the measured gap, mostly an edge of absorption, by 0.65 eV on average, and was usually too narrow."}}, "run_times": {"this_property": ["HSE06 single point with band energies (48 atoms, 8 k-points, bands at 4 k-points): 48 s on 32 vCPUs (AMD EPYC).", "r²SCAN+SOC single point with band energies (48 atoms, 16 k-points, with a search for the band edges over many further k-points): 5.5 min on 16 vCPUs (AMD EPYC).", "Together these used 1.9 vCPU-hours.", "Of these, the runs added for a study of the band edges with spin–orbit coupling (methods run: r²SCAN+SOC) used 87 vCPU-minutes.", "A calculation may also rest on runs that weren't added for it."]}}